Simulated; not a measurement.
{"formula": "AgCuGa2O4", "space_group": "P-6m2", "property": "vacancy", "of": {"defect": "O vacancy", "site": ["O", "2g", 0, 0, 0.1763], "charge": 0}, "method": {"name": "r²SCAN supercell, relaxed in a fixed cell", "program": "dft", "known_error": "In 25 pure metals the vacancy's energy was 0.3 eV from the measured one on average and up to 1.1 eV off, and O's in twelve oxides 0.8 eV and up to 1.9; no alloy or metallic compound was checked, and of magnetic compounds only two oxides, whose O vacancies were 0.3 and 0.9 eV too high."}, "notes": ["It is in a supercell of 96 atoms that repeats every 10.3 Å.", "In the compound the chemical potential of O is at most its element's, and wherever it is lower, the vacancy costs less by as much.", "Only the neutral defect was calculated, though in a crystal with a gap a charged one may cost less.", "An element's sites are numbered in the order in which the structure lists them.", "The remaining notes are on the crystal's structure and ground state.", "r²SCAN binds monovalent Cu in oxides too weakly against divalent Cu and the metal, by about 0.1 eV for each Cu atom in our test against measurement. So it makes Cu₂O unstable against CuO and Cu, though the real one is stable.", "r²SCAN puts Cu's and Ag's filled d levels too high, so such a compound's gap is typically 0.8 to 1.5 eV too narrow, and can close."], "values": {"formation_energy_with_its_atom_put_in_its_element_eV": 4.25, "the_same_with_no_atom_moved_eV": 4.69, "element_as": "O₂ molecules", "change_of_net_moment_muB": 0.0}, "structure": {"cell": {"a": 2.976, "c": 11.924}, "sites": [["Ag", "1a", 0, 0, 0], ["Cu", "1d", "1/3", "2/3", 0.5], ["Ga", "2i", "2/3", "1/3", 0.2605], ["O", "2g", 0, 0, 0.1763], ["O", "2h", "1/3", "2/3", 0.3449]], "relaxed_in": "r²SCAN", "starting_structure": "a calculated one from the Open Quantum Materials Database"}, "ground_state": {"method": "r²SCAN", "program": "dft", "energy_above_hull_meV_per_atom": 31, "magnetic_order": "none"}, "notes_on_the_results": {"notes": ["Of the sites that DFT relaxed, the cheapest is O1.", "Relaxing moves the nearest atoms: 3 Ga by 0.03 Å outwards; 1 Ag by 0.66 Å inwards. The distances that shorten by 0.4 Å or more, to under 3.6 Å, are 3 Ag–Ga from 3.55 to 3.01 Å.", "The crystal's gap in r²SCAN is 0.60 eV, and the vacancy leaves no level deep in it, and no free electrons or holes. Its filled levels lie in the valence band or near it, so any electrons that it frees lie that low, which doesn't rule out a deep donor.", "A learned potential (PET-OMat) gave DFT its first guesses, and found no other low minimum by pushing the atoms around this vacancy. From the undistorted crystal, DFT reached the same energy. Also relaxed: O2, 0.63 eV higher (its largest move is Cu's 0.36 Å)."]}, "run_times": {"this_property": ["The learned potential PET-OMat, relaxations of a supercell with a vacancy (95 atoms, 2 defect positions): 69 s on 16 vCPUs (AMD EPYC).", "r²SCAN relaxation in a fixed cell, 3 runs (18 k-points): from 51 s (96 atoms, 5 steps) to 86 s (95 atoms, 7 steps) on 16 vCPUs (AMD EPYC), summing to 3.3 min.", "r²SCAN single point, 5 runs (95 atoms): from 70 s to 86 s (both of those: 18 k-points, spin-polarised) on 16 vCPUs (AMD EPYC), summing to 6.2 min.", "r²SCAN single point, 4 runs: from 10 s (8 atoms, 216 k-points) to 7.5 min (95 atoms, 18 k-points, spin-polarised) on 4 vCPUs, summing to 15 min.", "r²SCAN single point, 4 runs (95 atoms, 18 k-points): from 39 s to 97 s (spin-polarised) on 16 vCPUs, summing to 4.6 min.", "r²SCAN relaxation in a fixed cell (95 atoms, 18 k-points, 8 steps): 6 s on one H100 GPU.", "r²SCAN relaxation in a fixed cell (95 atoms, 18 k-points, 6 steps): 74 s on 16 vCPUs (AMD EPYC).", "Together these used 5.4 vCPU-hours and 6 s of an H100.", "Its runs, timed or not, include those on the perfect crystal, but not any shared ones behind its element's energy."]}}